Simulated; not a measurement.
{"formula": "Pr3Ga3Ge2O10S3", "space_group": "P-62c", "property": "a U for most anions' p and metals' d shells, and the gap", "method": {"name": "ACBN0, starting from the crystal as relaxed in r²SCAN", "program": "Octopus 16.4; Quantum ESPRESSO 7.5", "run_in": "PBEsol+U by ACBN0", "as_run": ["Octopus calculated a U, less its J, for each shell below, from its own orbitals and occupations by ACBN0, self-consistently in PBEsol, without spin or spin–orbit coupling and with no atom moved."], "by_quantity": ["band gap: PBEsol with ACBN0's U's"], "in_general": "ACBN0 gives most anions' p shells and most metals' filled or filling d shells a U, from their Hartree–Fock energy, self-consistently in PBEsol without spin–orbit coupling. Its orbitals aren't orthogonalised, which can change gaps by 1 eV. A magnet starts from its ground state's order, and its orbitals' states aren't searched. On 67 crystals, four magnetic, our tests missed measured gaps by 0.5 eV on average, and by up to 2.4. Octopus calculates the U's and the bands, and Quantum ESPRESSO checks the gap with the same U's. Our own scripts read the gaps from them.", "caveats": ["The starting structure is from Yan et al., Dalton Transactions, 2025, doi:10.1039/d5dt01100k, with one misprinted coordinate corrected.", "Our PAW files hold the 4f electrons of Pr in the core, as those of a trivalent ion, so its 4f moments and levels are left out unless a method treats that shell by name."]}, "notes": ["Octopus calculated a U, less its J, for each shell below, from its own orbitals and occupations by ACBN0, self-consistently in PBEsol, without spin or spin–orbit coupling and with no atom moved.", "The band edges were sought on the k-mesh, and at the ground state's own edges and nearest valleys.", "The 4f electrons of Pr are held in the core, so their levels are left out of the gap.", "The pseudopotential of Pr was made with PBE."], "structure": {"cell": {"a": 10.102, "c": 7.416}, "sites": [["Pr", "6h", 0.0299, 0.3851, 0.25], ["Ga", "6g", 0.8103, 0, 0], ["Ge", "4f", "1/3", "2/3", 0.008], ["O", "2c", "1/3", "2/3", 0.25], ["O", "6g", 0.177, 0, 0], ["O", "12i", 0.1599, 0.5043, 0.536], ["S", "6h", 0.0183, 0.6925, 0.25]], "relaxed_in": "r²SCAN", "starting_structure": "a measured one, from a paper's table"}, "values": {"band_gap_by_ACBN0_in_eV": 3.93, "mean_U_of_the_most_electronegative_anion's_p_shell_by_ACBN0_in_eV": 6.5}, "notes_on_the_results": {"notes": ["Hubbard U: Ga 3d 19.17, Ge 3d 20.36, O1 2p 6.97, O2 2p 6.56, O3 2p 6.47 and S 3p 1.64 eV. No other shell gets one. A state counts towards a U by its share on that shell, so the U is smaller, often by half, where the shell's band mixes with another.", "Band gap: those U's give 3.93 eV (Quantum ESPRESSO, which checks it, gives 3.94 eV). In plain PBEsol, on the same structure, the gap is 3.08 eV."]}, "run_times": {"this_calculation": ["Octopus, PBEsol ACBN0 self-consistent DFT+U ground state with a second run without U (42 atoms, 2×2×2 k-mesh, 44×60×60 real-space grid): 3.5 h on 32 vCPUs (Intel Xeon)."]}}